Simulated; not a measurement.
{"formula": "CsNaGa2Cl8", "space_group": "R-3", "property": "electric field gradients and quadrupole couplings", "method": {"name": "r²SCAN+rVV10", "program": "dft", "known_error": "In our tests on 74 crystals, 83 quadrupole couplings of various elements lay typically 10% from the measured ones, and within 25% four times in five, though small ones can be far off."}, "notes": ["The gradients are for atoms at rest. Vzz is the tensor's principal value of largest size. A coupling is the size of eQVzz/h, for the isotope's tabulated quadrupole moment Q (Stone, IAEA, INDC(NDS)-0833, 2021). A site's number counts its element's sites in the structure's order.", "The remaining notes are on the crystal's structure and ground state.", "The gap of a halide in r²SCAN+rVV10 is typically 25 to 35% too narrow, by our tests."], "values": {"sites": {"Cs": {"Vzz_1e21_V_per_m2": -0.92, "asymmetry": 0.0, "isotope": "133Cs", "quadrupole_coupling_size_MHz": 0.076, "highest_NQR_line_MHz": 0.016}, "Na": {"Vzz_1e21_V_per_m2": -0.056, "asymmetry": 0.0, "isotope": "23Na", "quadrupole_coupling_size_MHz": 0.142, "highest_NQR_line_MHz": 0.071}, "Ga": {"Vzz_1e21_V_per_m2": -0.092, "asymmetry": 0.0, "isotope": "69Ga", "quadrupole_coupling_size_MHz": 0.381, "highest_NQR_line_MHz": 0.191}, "Cl1": {"Vzz_1e21_V_per_m2": 16.9, "asymmetry": 0.0, "Vzz_axis": "along c (towards a neighbouring Ga)", "isotope": "35Cl", "quadrupole_coupling_size_MHz": 33.5, "highest_NQR_line_MHz": 16.7}, "Cl2": {"Vzz_1e21_V_per_m2": 17.1, "asymmetry": 0.18, "Vzz_axis": "towards a neighbouring Ga", "isotope": "35Cl", "quadrupole_coupling_size_MHz": 33.8, "highest_NQR_line_MHz": 17.0}}}, "structure": {"cell": {"a": 6.439, "c": 27.557}, "sites": [["Cs", "3a", 0, 0, 0], ["Na", "3b", 0, 0, 0.5], ["Ga", "6c", 0, 0, 0.25], ["Cl", "6c", 0, 0, 0.3293], ["Cl", "18f", 0.0015, 0.3541, 0.4413]], "relaxed_in": "r²SCAN+rVV10", "starting_structure": "a calculated one from the Alexandria database"}, "ground_state": {"method": "r²SCAN+rVV10", "program": "dft", "energy_above_hull_meV_per_atom": 0, "magnetic_order": "none"}, "notes_on_the_results": {"notes": ["By Löwdin's projections, Cl1's p orbital along the axis of Vzz holds 1.62 electrons, and the two across it 1.88 each on average; Cl2's p orbital along the axis of Vzz holds 1.63 electrons, and the two across it 1.91 each on average. These counts move charge from anions to cations, so they compare only between sites with like neighbours, and to about 0.03 electron. In our tests such counts followed large changes of a gradient, but not always those of about 10%."]}, "run_times": {"this_property": ["r²SCAN+rVV10 single point with electric field gradients (12 atoms, 196 k-points): 7 s on 16 vCPUs (AMD EPYC).", "r²SCAN+rVV10 single point (12 atoms, 196 k-points): 8 s on 16 vCPUs (AMD EPYC).", "Together these used 4.0 vCPU-minutes."]}}